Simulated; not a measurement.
{"formula": "LiRuIn2", "space_group": "Fm-3m", "property": "shifts of the vibrations at Γ with pressure", "method": {"name": "harmonic modes at Γ, from force constants by perturbation theory in r²SCAN, in cells with 2% less and more volume, with the shape and atoms relaxed", "program": "The DFT code, with our own scripts for the modes and their slopes", "known_error": "In our only test on a metal, Sb, the slope was nearly twice the measured one, while in 14 insulators without moments, half of 62 measured slopes, all under 10 cm⁻¹ per GPa, were met within 0.4."}, "notes": ["A Grüneisen parameter is −d ln ν/d ln V, and a slope is that times the frequency over the bulk modulus, both at zero pressure and 0 K.", "In our tests, two codes' Grüneisen parameters differed by up to 0.15 for lines above 170 cm⁻¹, and mostly by up to 0.4 for those from 90 to 150, and none under 90 was compared. For a line near 90 cm⁻¹ that pressure softens fast, they were −5.9 and −4.4.", "In our tests on 20 non-magnetic metals in r²SCAN, 1.5 times the k-points along each axis changed the highest line's Grüneisen parameter by 3% or less in 18, and by 10 and 14% in the other two.", "The k-points can move a metal's low modes far: in our tests a denser mesh raised one by half in one metal, and made a large imaginary one real in another."], "caution": "Some of these results are doubtful; see the notes after them.", "structure": {"cell": {"a": 6.464}, "sites": [["Li", "4a", 0, 0, 0], ["Ru", "4b", 0.5, 0.5, 0.5], ["In", "8c", 0.25, 0.25, 0.25]], "relaxed_in": "r²SCAN", "starting_structure": "a measured one from the Crystallography Open Database"}, "values": {"highest_mode_slope_cm-1_per_GPa": 4.9, "highest_mode_gruneisen_parameter": 1.54, "least_gruneisen_parameter_of_modes_from_50_cm-1": 1.54, "modes": [{"frequency_cm-1": 146, "symmetry": "T2g", "allowed_in": "Raman", "gruneisen_parameter": 1.9, "slope_cm-1_per_GPa": 2.5, "kinetic_energy_and_motion": "In 100%"}, {"frequency_cm-1": 150, "symmetry": "T1u", "allowed_in": "infrared", "gruneisen_parameter": 3.1, "slope_cm-1_per_GPa": 4.4, "kinetic_energy_and_motion": "Ru 70%, In 28%"}, {"frequency_cm-1": 341, "symmetry": "T1u", "allowed_in": "infrared", "gruneisen_parameter": 1.54, "slope_cm-1_per_GPa": 4.9, "kinetic_energy_and_motion": "Li 96%"}], "bulk_modulus_GPa": 107}, "ground_state": {"method": "r²SCAN", "program": "dft", "energy_above_hull_meV_per_atom": 54, "magnetic_order": "none"}, "notes_on_the_results": {"notes": ["If it's really a metal, free electrons largely hide the infrared lines.", "A separate calculation of its harmonic spectrum, by frozen waves, found no imaginary mode at its own wavevectors."]}, "run_times": {"this_property": ["r²SCAN relaxation in a fixed cell, 3 runs (4 atoms, 15×15×15 k-mesh, 1 step): 11 to 14 s each on 4 vCPUs (Intel Xeon), summing to 36 s.", "r²SCAN DFPT Γ-point phonons with their ground state, 3 runs (4 atoms, 15×15×15 k-mesh): 83 s to 2.5 min each on 16 vCPUs, summing to 6.3 min.", "Together these used 1.7 vCPU-hours."]}}